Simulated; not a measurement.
{"formula": "Ga2O3", "space_group": "C2/m", "property": "the band gap as a Kohn–Sham gap plus an explicit derivative discontinuity", "method": {"name": "the GLLB-SC potential, starting from the crystal as relaxed in r²SCAN", "program": "GPAW 26.7.0", "run_in": "GLLB-SC", "in_general": "Kuisma and colleagues' potential (2010) models exact exchange, and jumps when an electron is added. It runs self-consistently on the ground state's structure, in any antiferromagnetic order, without spin–orbit coupling. Against measured gaps (Tran and Blaha's list, 2017), at measured cells, ours err by 0.35 eV without bias for 29 common s–p semiconductors. They average 0.8 eV too high for 19 wide-gap insulators, and 0.9 too low for four copper(I) compounds. GPAW gives the levels and the discontinuity, and our own scripts find the band edges. Any check in JDFTx uses pseudopotentials from an atomic solver of our own, since it can't read GPAW's files."}, "values": {"band_gap_in_GLLB-SC_in_eV": 4.63, "excess_of_the_least_direct_gap_over_the_band_gap_in_GLLB-SC_in_eV": 0}, "structure": {"cell": {"a": 12.257, "b": 3.039, "c": 5.808, "beta": 103.8}, "sites": [["Ga", "4i", 0.0905, 0, 0.2948], ["Ga", "4i", 0.3413, 0, 0.1855], ["O", "4i", 0.1642, 0, 0.6091], ["O", "4i", 0.1733, 0, 0.0635], ["O", "4i", 0.4963, 0, 0.7562]], "relaxed_in": "r²SCAN", "starting_structure": "a measured one from the Crystallography Open Database"}, "notes_on_the_results": {"notes": ["Band gap in GLLB-SC, by GPAW, on the structure that r²SCAN gave: 4.63 eV, direct, at Γ.", "The Kohn–Sham levels lie 3.43 eV apart, and the derivative discontinuity raises the empty ones by 1.21 eV.", "Band gap in r²SCAN itself, by our DFT code in the ground state: 3.02 eV, indirect, from a point near k = (1, 0.1, −0.5) to Γ. Here k is in the reciprocal axes of the conventional cell."]}, "run_times": {"this_calculation": ["GPAW, GLLB-SC ground state and band-edge search (10 atoms, 96 k-points): 76 s on 16 vCPUs (AMD EPYC)."]}}